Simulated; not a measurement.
{"formula": "YAg2Zn9", "space_group": "R-3m", "property": "electric field gradients and quadrupole couplings", "method": {"name": "r²SCAN", "program": "dft", "known_error": "In our tests on 74 crystals, 83 quadrupole couplings of various elements lay typically 10% from the measured ones, and within 25% four times in five, though small ones can be far off."}, "notes": ["The gradients are for atoms at rest. Vzz is the tensor's principal value of largest size. A coupling is the size of eQVzz/h, for the isotope's tabulated quadrupole moment Q (Stone, IAEA, INDC(NDS)-0833, 2021). A site's number counts its element's sites in the structure's order."], "caution": "Some of these results are doubtful; see the notes after them.", "structure": {"cell": {"a": 5.155, "c": 24.656}, "sites": [["Y", "3a", 0, 0, 0], ["Ag", "6c", 0, 0, 0.1376], ["Zn", "3b", 0, 0, 0.5], ["Zn", "6c", 0, 0, 0.3334], ["Zn", "18h", 0.1641, 0.8359, 0.2472]], "relaxed_in": "r²SCAN", "starting_structure": "a calculated one from the Alexandria database"}, "values": {"sites": {"Y": {"Vzz_1e21_V_per_m2": 2.42, "asymmetry": 0.0}, "Ag": {"Vzz_1e21_V_per_m2": 0.75, "asymmetry": 0.0}, "Zn1": {"Vzz_1e21_V_per_m2": -6.11, "asymmetry": 0.0, "Vzz_axis": "along c", "isotope": "67Zn", "quadrupole_coupling_size_MHz": 18.0, "highest_NQR_line_MHz": 5.41}, "Zn2": {"Vzz_1e21_V_per_m2": -2.07, "asymmetry": 0.0, "Vzz_axis": "along c", "isotope": "67Zn", "quadrupole_coupling_size_MHz": 6.1, "highest_NQR_line_MHz": 1.83}, "Zn3": {"Vzz_1e21_V_per_m2": 1.66, "asymmetry": 0.98, "isotope": "67Zn", "quadrupole_coupling_size_MHz": 4.9, "highest_NQR_line_MHz": 1.3}}}, "ground_state": {"method": "r²SCAN", "program": "dft", "energy_above_hull_meV_per_atom": 46, "magnetic_order": "none"}, "notes_on_the_results": {"notes": ["At Zn3, a coarser mesh of k-points changes the gradient by 6%.", "At Y and Ag, a coarser mesh of k-points may change the gradient by up to a quarter, or by 0.04 × 10²¹ V/m² where it is small.", "Where the asymmetry is near 1, Vzz's sign and axis say little."]}, "run_times": {"this_property": ["r²SCAN single point with electric field gradients (12 atoms, 1,323 k-points): 15 s on 16 vCPUs (AMD EPYC).", "r²SCAN single point with electric field gradients (12 atoms, 500 k-points): 26 s on 4 vCPUs (Intel Xeon).", "Together these used 5.7 vCPU-minutes."]}}